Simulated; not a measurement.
{"formula": "La2CoIn", "space_group": "P4/mmm", "property": "orbital make-up of the electronic states", "method": {"name": "r²SCAN, with Löwdin's projections of the states", "program": "our DFT code", "known_error": "In our tests on 61 crystals, our DFT code and VASP agreed within 0.05 eV on a centre and 1 point on a share nine times in ten, but another choice of orbitals often changes a share by 10 to 60% of itself, and typically moves a centre by 0.1 eV, or by 0.3 for an early metal's d and 0.7 for a metal's p."}, "notes": ["Our DFT code projects the states on free atoms' orbitals, made orthogonal by Löwdin's method, and our own script averages over energy, so counts and shares are approximate.", "A shell's centre is the mean energy of the middle 80% of its filled states, over all its element's atoms, and its marks are the means around their 10% and 90% points. Its count includes its share of the bonds, so a formally empty shell has one too.", "Energies are from the Fermi level, and states are counted down to −12 eV, or −17 for La 5d, In 5s and In 5p. A shell may have gaps between its marks, so its centre is a mean and needn't be a level. Weight in a distant band can pull a mark far out, and the centre too.", "Densities of states are of both spins, and are converged to about 5%, except beside narrow peaks and in dips. Those at the Fermi level are averaged over about 0.1 eV, so beside a steep edge they take in its tail.", "The rest of the states lies in shells that aren't named, such as most elements' outer s, or in no orbital, as between the atoms. Most metals' empty p shells aren't projected on, so their neighbours' counts and shares take in part of that weight.", "The d shell of La is wide enough to take in part of the neighbours' states, so its weight in the filled states and at the Fermi level can be too high.", "The f shell of La is empty in the free atom, so its count is mixed in from other states, and its weight in the filled states and at the Fermi level depends much on the projection.", "These states are calculated without spin–orbit coupling, which would split In 5p.", "The remaining notes are on the crystal's structure and ground state.", "r²SCAN puts the magnetic metals Cr, Fe and Co too low in energy beside many of their compounds, so one that has been made can seem unstable, most of all where that element is among its competing phases.", "r²SCAN can give a metal moments that are too large, or that the real one lacks, and can choose the wrong order."], "structure": {"cell": {"a": 3.702, "c": 7.904}, "sites": [["La", "2g", 0, 0, 0.2172], ["Co", "1c", 0.5, 0.5, 0], ["In", "1d", 0.5, 0.5, 0.5]], "relaxed_in": "r²SCAN", "starting_structure": "a guess, made by putting other elements into a structure that a learned potential had relaxed, and scaling its cell"}, "values": {"filled_shells": {"La 5d": {"electrons_per_atom": 2.3, "centre_eV": -1.74, "lower_mark_eV": -4.3, "upper_mark_eV": -0.4}, "La 4f": {"electrons_per_atom": 0.2, "centre_eV": -1.11, "lower_mark_eV": -2.8, "upper_mark_eV": -0.2}, "Co 3d": {"electrons_per_atom": 7.7, "centre_eV": -2.01, "lower_mark_eV": -3.2, "upper_mark_eV": -1.0}, "In 5s": {"electrons_per_atom": 1.2, "centre_eV": -5.29, "lower_mark_eV": -6.4, "upper_mark_eV": -3.0}, "In 5p": {"electrons_per_atom": 2.0, "centre_eV": -1.47, "lower_mark_eV": -4.2, "upper_mark_eV": -0.4}}, "states_at_the_fermi_level_per_eV_per_atom": 0.62, "mean_states_per_eV_per_atom_in_ranges_from_the_fermi_level": {"−1.5 to 0 eV": 1.14, "−0.3 to 0 eV": 0.6, "0 to 0.3 eV": 0.59, "0 to 1.5 eV": 1.0}, "shares_at_the_fermi_level_percent": {"La 5d": 55, "In 5p": 18, "Co 3d": 8, "La 4f": 7, "In 5s": 1, "the rest": 11}, "states_at_the_fermi_level_per_eV_per_atom_of_its_element": {"La 5d": 0.68, "La 4f": 0.088, "Co 3d": 0.2, "In 5s": 0.029, "In 5p": 0.44}}, "ground_state": {"method": "r²SCAN", "program": "our DFT code", "energy_above_hull_meV_per_atom": 93, "magnetic_order": "ferromagnetic"}, "notes_on_the_results": {"notes": ["Within 1.5 eV of the Fermi level the density of states, per eV and atom and averaged over about 0.1 eV, is highest (2.15) at −1.30 eV. It stays above half of that from −1.48 to −0.88 eV. Within 1.5 eV of the Fermi level it is lowest (0.56) at +0.25 eV."]}, "run_times": {"this_property": ["Our DFT code, r²SCAN single point with density of states (4 atoms, 500 k-points, 2,916-point k-mesh for the density of states, spin-polarised): 25 s on 16 vCPUs (Intel Xeon)."]}}